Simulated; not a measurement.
{"formula": "BaSr2Ti2O7", "space_group": "I4/mmm", "property": "electric field gradients and quadrupole couplings", "method": {"name": "r²SCAN", "program": "dft", "known_error": "In our tests on 74 crystals, 83 quadrupole couplings of various elements lay typically 10% from the measured ones, and within 25% four times in five, though small ones can be far off."}, "notes": ["The gradients are for atoms at rest. Vzz is the tensor's principal value of largest size. A coupling is the size of eQVzz/h, for the isotope's tabulated quadrupole moment Q (Stone, IAEA, INDC(NDS)-0833, 2021). A site's number counts its element's sites in the structure's order.", "The remaining notes are on the crystal's structure and ground state.", "The gap in r²SCAN is typically 20 to 30% too narrow, by our tests."], "structure": {"cell": {"a": 3.945, "c": 20.524}, "sites": [["Ba", "2a", 0, 0, 0], ["Sr", "4e", 0, 0, 0.1848], ["Ti", "4e", 0, 0, 0.3997], ["O", "2b", 0, 0, 0.5], ["O", "4e", 0, 0, 0.3057], ["O", "8g", 0, 0.5, 0.0999]], "relaxed_in": "r²SCAN", "starting_structure": "a calculated one, made by putting other elements into a structure from the Materials Project or the Crystallography Open Database and relaxing it with the learned potential PET-OMat"}, "values": {"sites": {"Ba": {"Vzz_1e21_V_per_m2": 3.94, "asymmetry": 0.0, "isotope": "137Ba", "quadrupole_coupling_size_MHz": 22.5, "highest_NQR_line_MHz": 11.3}, "Sr": {"Vzz_1e21_V_per_m2": -4.97, "asymmetry": 0.0, "isotope": "87Sr", "quadrupole_coupling_size_MHz": 36.7, "highest_NQR_line_MHz": 6.11}, "Ti": {"Vzz_1e21_V_per_m2": -0.58, "asymmetry": 0.0, "Vzz_axis": "along c (towards a neighbouring O)", "isotope": "49Ti", "quadrupole_coupling_size_MHz": 3.44, "highest_NQR_line_MHz": 0.736}, "O1": {"Vzz_1e21_V_per_m2": 2.7, "asymmetry": 0.0, "isotope": "17O", "quadrupole_coupling_size_MHz": 1.67, "highest_NQR_line_MHz": 0.501}, "O2": {"Vzz_1e21_V_per_m2": -0.34, "asymmetry": 0.0, "isotope": "17O", "quadrupole_coupling_size_MHz": 0.213, "highest_NQR_line_MHz": 0.064}, "O3": {"Vzz_1e21_V_per_m2": 2.18, "asymmetry": 0.43, "isotope": "17O", "quadrupole_coupling_size_MHz": 1.35, "highest_NQR_line_MHz": 0.391}}}, "ground_state": {"method": "r²SCAN", "program": "dft", "energy_above_hull_meV_per_atom": 3, "magnetic_order": "none"}, "run_times": {"this_property": ["r²SCAN single point with electric field gradients (12 atoms, 256 k-points): 13 s on 4 vCPUs (AMD EPYC)."]}}